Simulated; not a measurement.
{"formula": "AgHfF5", "space_group": "Immm", "property": "band gap under pressure", "method": {"name": "r²SCAN, from cells of slightly less and more volume with the shape and atoms relaxed, at 0 K", "program": "dft", "known_error": "In our tests of r²SCAN on nine mostly stiff crystals without moments, the gap's dE/d ln V was on average 1.0 eV from the measured one and its dE/dP 7 meV per GPa, though a soft crystal's error per GPa can be many times that."}, "notes": ["The slopes leave out spin–orbit coupling, which can change them.", "The remaining notes are on the crystal's structure and ground state.", "r²SCAN puts Cu's and Ag's filled d levels too high, so such a compound's gap is typically 1 to 2 eV too narrow, and can close."], "caution": "Some of these results are doubtful; see the notes after them.", "values": {"gap_slope_with_pressure_meV_per_GPa": -52.7, "gap_slope_with_log_volume_eV": 2.08, "least_direct_gap_slope_with_log_volume_eV": 1.58, "hydrostatic_bulk_modulus_GPa": 39.4}, "structure": {"cell": {"a": 4.124, "b": 6.981, "c": 8.601}, "sites": [["Ag", "2a", 0, 0, 0], ["Hf", "2c", 0.5, 0.5, 0], ["F", "2d", 0.5, 0, 0.5], ["F", "4h", 0, 0.284, 0.5], ["F", "4i", 0, 0, 0.2711]], "relaxed_in": "r²SCAN", "starting_structure": "a calculated one from the Alexandria database"}, "ground_state": {"method": "r²SCAN", "program": "dft", "energy_above_hull_meV_per_atom": 86, "band_gap_eV": 3.31, "band_gap_with_spin_orbit_eV": 3.25, "magnetic_order": "none"}, "notes_on_the_results": {"notes": ["With 2% less and more volume (steps of 0.02 in ln V), and the shape and atoms relaxed, the pressure changes by +0.84 and −0.73 GPa, which is a bulk modulus of 39.4 GPa. Each 1% of volume changes a by 0.09%, b by 0.73% and c by 0.17%.", "The r²SCAN gap changes by −41 meV when squeezed and by +42 meV when stretched, so dE/d ln V is 2.08 eV and dE/dP is −52.7 meV per GPa.", "The least direct gap changes by −31 meV when squeezed and by +32 meV when stretched, so its dE/d ln V is 1.58 eV and its dE/dP is −40.2 meV per GPa.", "Its elastic constants didn't settle whether the structure is mechanically stable, and these results are for it with its symmetry kept."]}, "run_times": {"this_property": ["r²SCAN relaxation in a fixed cell, 6 runs (7 atoms, 360 k-points): from 6 s (1 step) to 10 s (4 steps) on 16 vCPUs (AMD EPYC), summing to 49 s.", "r²SCAN single point with band energies, 3 runs (7 atoms): from 9 s (96 k-points, bands at 55 k-points) to 9 s (80 k-points, bands at 48 k-points) on 4 vCPUs (AMD EPYC), summing to 27 s.", "Together these used 15 vCPU-minutes."]}}